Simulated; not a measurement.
{"formula": "CaPtGe2", "space_group": "Cmcm", "property": "surface energy and work function", "of": {"face": "(0 1 0)", "termination": "half a plane of Ca, with Ge at 1.18 Å beneath it as cut"}, "method": {"name": "r²SCAN on a slab", "program": "dft", "known_error": "In our r²SCAN tests, work functions were 0.2 eV too low on average and up to 0.7 (37 faces of 16 crystals), and five elements' mean surface energies within 21% of measurement; compounds' are untested."}, "notes": ["The surface stress is rough: in our test on one face of a metal, it went from 0.8 to 1.9 N/m with the mesh and the thickness.", "The cut leaves half of one plane on each side, and a face that ends in a whole plane can have very different values.", "The cut breaks 25.4 Ca–Ge (3.27 to 3.38 Å), 10.1 Ca–Pt (3.26 Å), 5.1 Ca–Ca (3.90 Å) and 5.1 Ge–Ge (2.44 Å) bonds per nm², for the two new faces together.", "The slab is bare and stoichiometric. A learned potential (PET-OMat) chose its cut and starting positions, from which r²SCAN relaxed it. A reconstruction may have been missed, and no other thickness was tried.", "The values leave out spin–orbit coupling."], "values": {"surface_energy_J_per_m2": 1.0, "work_function_eV": 2.61, "tensile_surface_stress_averaged_over_directions_N_per_m": -0.2, "outer_atoms_move_out_from_slab_middle_A": {"Ca": -0.3}}, "structure": {"cell": {"a": 4.446, "b": 15.975, "c": 8.866}, "sites": [["Ca", "4a", 0, 0, 0], ["Ca", "4c", 0, 0.2012, 0.25], ["Pt", "8f", 0, 0.3511, 0.4993], ["Ge", "4c", 0, 0.4211, 0.25], ["Ge", "4c", 0, 0.5738, 0.25], ["Ge", "8f", 0, 0.1967, 0.6017]], "relaxed_in": "r²SCAN", "starting_structure": "a calculated one from the Open Quantum Materials Database", "slab": {"atoms": 64, "thickness_A": 16.0, "surface_cell": {"a": 8.87, "b": 8.89, "gamma": 90.0}}}, "ground_state": {"method": "r²SCAN", "program": "dft", "energy_above_hull_meV_per_atom": 0, "magnetic_order": "none"}, "notes_on_the_results": {"notes": ["Another cut of this face gives 0.9 J/m²."]}, "run_times": {"this_property": ["The learned potential PET-OMat, first guess at the structure, which DFT may not use (16 atoms): 9 s on 4 vCPUs (AMD EPYC).", "The learned potential PET-OMat, screening and relaxations of candidate slabs, 4 runs (at most 112 atoms): from 43 s (1 face) to 3.8 min (15 faces) on 16 vCPUs, summing to 6.5 min.", "r²SCAN relaxation in a fixed cell, 5 runs (cell with vacuum): from 65 s (32 atoms, 45 k-points, 5 steps) to 3.7 min (64 atoms, 25 k-points, 6 steps) on 16 vCPUs, summing to 11 min.", "r²SCAN single point, 10 runs: from 43 s (16 atoms, 728 k-points) to 3.7 min (64 atoms, 49 k-points, cell with vacuum) on 16 vCPUs, summing to 17 min.", "Together these used 9.0 vCPU-hours.", "These runs were for 5 cuts of its faces together."]}}